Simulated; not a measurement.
{"title": "Br₂ breaking the Si–Si back bond of (*Si)₂SiCl₂, on Si(100)-(2×1), with one Cl on each dimer atom (after 1 Cl₂)", "sort": "cleavage of a back bond", "process": "chemical etching, by neutral molecules or atoms in a vacuum, with no ions, light or solvent", "equation": "(*Si)₂SiCl₂ + Br₂(g) → (*Si)SiBrCl₂ + *SiBr", "notation": "A star marks an atom that is bound to the rest of the solid, a dot a dangling bond, and (g) one molecule or atom in the gas.", "surface": "Si(100)-(2×1), with one Cl on each dimer atom. The surface had already been through (*Si)₂(*SiCl)SiCl + Cl₂(g) → (*Si)₂SiCl₂ + *SiCl₂. Each earlier step gave the lowest such product that a search found, whatever its barrier.", "molecules": ["Br₂, bromine"], "series": [{"series": "A molecule breaks one of a surface atom's bonds (the proton's relay: none; the surface: Si(100)-(2×1), with one Cl on each dimer atom; the site: 1; the bond: to *Si (a back bond); the atom's end groups: Cl₂; the atom's bonds to the solid: 2; the earlier steps: 1 × Cl₂)", "what_changes": "the etchant", "here": "Br₂"}, {"series": "A molecule breaks one of a surface atom's bonds (the etchant: Br₂; the proton's relay: none; the atom's end groups: Cl₂; the atom's bonds to the solid: 2; the earlier steps: 1 × Cl₂; the kind of bond: one to the solid)", "what_changes": "the surface and its site", "here": "Si(100)-(2×1), with one Cl on each dimer atom; site 1; (*Si)₂SiCl₂; bond to *Si (a back bond)"}, {"series": "A molecule breaks one of a surface atom's bonds (the etchant: Br₂; the proton's relay: none; the surface: Si(100)-(2×1), with one Cl on each dimer atom; the site: 1; the atom's end groups at first: Cl; the kind of bond: one to the solid; the earlier steps' gas: Cl₂)", "what_changes": "the number of earlier steps on that atom", "here": "1, (*Si)₂SiCl₂, bond to *Si (a back bond)"}], "method": {"slab": "The slab was cut from the bulk crystal, with 7 atomic layers and an H-capped back. The lowest 2 layers and their H are held. For this record DFT relaxed all but the 32 held atoms of the slab's 82 (Si₅₆H₁₆Cl₁₀), in a periodic cell of 10.87 by 10.87 Å at 90° (1.18 nm²) that is 27.5 Å high. The cell's sides and the held atoms' places were set beforehand, with our DFT code, another plane-wave PAW code.", "dft": "Plane-wave PAW DFT in VASP 6.6.1, with a cutoff of 500 eV, a 2×2 mesh of k-points shifted from Γ by 0.5 and 0.5 of a step, Gaussian smearing of 0.01 eV and a dipole correction. Each gas is one molecule in a box, at the same cutoff. The PAW datasets are VASP's Br_GW, Cl_h, H_GW and Si, whose projectors are applied in real space on slabs. Structures were converged on r²SCAN+rVV10's own forces, to 0.03 eV/Å unless a doubt says otherwise, by our optimiser, in which a learned potential only chooses the next point. Each energy is then a single point from a fresh start, with its total moment held at a whole number. Where a closed shell on a slab had orbitals that polarise easily, or a narrow gap, a start with opposed moments was tried too, and a triplet if that won, if the gap was narrow or, in r²SCAN+rVV10, if one atom had filled and empty levels close together. A molecule with a small gap was tried at other total moments. Other methods began from r²SCAN+rVV10's moments, and on a slab kept an open shell's total. The lowest state is given, and that search can miss a lower one. The values in HSE06-D3(BJ), rev-vdW-DF2 and RPBE are such single points on r²SCAN+rVV10's structures, and not those methods' own minima or saddles. RPBE has no dispersion term, so can put a state that dispersion binds, as it does a large adsorbed molecule, far too high. Short launches in RPBE start each run, seed its spins, and print the charges of r²SCAN+rVV10's orbitals, which they then hold still. Their energies and forces, of which VASP can warn, aren't used. HSE06's exact exchange is on VASP's coarser grid (PRECFOCK = Fast), which by an estimate puts about 1% of such cases off by 0.02 to 0.05 eV, or over 10% of a small value.", "search": "Paths were searched with the potential PET-MAD (PET-MAD-S 1.6, learned from r²SCAN without spin), with D3(BJ) added. From 2 choices of reacting atoms it relaxed 100 poses with the bonds half made, tried to climb from 6 of them to saddles, and drove the bonds from 26 other starts, and found 16 paths, repeats included. 4 of the lowest paths were then tried in DFT. A path, or another reaction altogether, may exist. Beside those counts, a second search from 25 new starts, with another learned potential, offered DFT two further paths. Paths that begin after some other reaction were refused. That was so for 9 of the first search's tries, so another reaction may come first. Products with no other broken bond were also sought from every side of the bond. In a further try DFT started again from 1 saddle of earlier searches, with the product at any like bond now counting. Of 1 start, none gave the step's new bonds with no other change, and 1 took the etchant to another atom or bond.", "zero_point_terms": "They are harmonic, from the vibrations of 10 atoms at and around the reacting bonds, with all the others held. DFT's are from central differences of 0.03 Å, which soften the turning of an X–H, so that a free H₂'s or HF's reads up to about 200i cm⁻¹. "}, "known_errors": ["Where 17 saddles from the same search were set against experiments, mostly for small molecules on silicon and metals, r²SCAN+rVV10's energy from the gas was off by 0.38 eV on average (70% of their mean size), and too low in 16. Against seven measured activation energies of eliminations from silanes, halodisilanes and germanes in the gas, r²SCAN+rVV10 with zero-point terms was off by 0.18 eV on average (8%), and missed our mark on the changes between like reactions (0.28 eV off, or about 100% of their mean size). On those molecules ωB97M-V (7%) and CCSD(T) (5%) met our marks. The highest step of one atom's removal didn't predict the measured activation energies of eight whole etches of Si and SiO₂, and missed our mark. Three of those, all by halogens or their atoms, had a stage for which no path to a stable product was found, and the other five were off by 0.8 eV on average (about 80%). These checks, and any counts of repeated searches, are from calculations in our DFT code, another code. The quickest 26 of 28 steps that were searched afresh in both codes had the same sort of outcome, though in one a search found only a part of the path. Their r²SCAN+rVV10 barriers and other energies differed by a mean 0.018 eV (under 2%), and by at most 0.05 eV but for two reaction energies (0.13 and 0.28 eV), whose searches probably found different products. The other 2 weren't compared.", "In a random 44 steps with a whole barrier, a harder search from another seed moved that by a mean 0.04 eV (3%), and lowered no highest saddle by over 0.05 eV, but in two it found only a barrier 0.3 or 0.5 eV (5 or 48%) higher. Of eight with a partial or stray path, it lowered one by 1.05 eV (75% of those barriers' mean). Of 11 with no barrier, it gave a saddle in one. ", "Energies are electronic ones, extrapolated to no smearing, with no zero-point, thermal or entropy terms and no spin–orbit coupling. They hold for this slab and coverage, and the slab's size wasn't varied for this case.", "A surface that earlier steps prepared may not be in its lowest form. "], "doubts": ["In this step both of the molecule's halves form new bonds. A step in which one atom is taken and the rest escapes as a radical wasn't searched, and may be easier.", "Some of these results are doubtful; see the notes after them."], "reacting_bonds": {"mechanism_searched": "The reacting Si atom gains Br, and the Si atom from which it parts gains Br.", "where_the_product's_search_began": "directly", "bonds_to_form": ["Si49–Br83", "Si48–Br84"], "bonds_to_break": ["Br83–Br84", "Si49–Si48"]}, "outcome": "No path for this step was found, so the barrier is unknown. The search ended thus: “The search hadn't ended after 292 DFT calculations.” The product is the lowest that a separate search with the potential found, relaxed by DFT. But a freer search for the etchant's first reaction there, which has a record of its own, did find a path on which this bond parts.", "values": [{"quantity": "barrier", "definition": "No path was found.", "eV": null}, {"quantity": "adsorption energy", "definition": "The energy of the adsorbed complex less that of the reactants apart. It's negative where the gas binds, before it reacts. Only places near the reacting sites were searched.", "eV": {"r²SCAN+rVV10": -0.26, "HSE06-D3(BJ)": -0.28, "rev-vdW-DF2": -0.25, "RPBE": 0.18}, "agreement": "The slab's 3 methods with dispersion agree on the sign, and span 0.03 eV, or 12% of r²SCAN+rVV10's value. RPBE, without dispersion, has the opposite sign to r²SCAN+rVV10.", "zero_point_term_to_add_eV": {"r²SCAN+rVV10": 0.01}}, {"quantity": "reaction energy", "definition": "The energy of the surface after the step less that of the reactants apart. It's negative where the step releases energy.", "eV": {"r²SCAN+rVV10": -1.65, "HSE06-D3(BJ)": -1.69, "rev-vdW-DF2": -1.53, "RPBE": -0.31}, "agreement": "The slab's 3 methods with dispersion agree on the sign, and span 0.16 eV, or 10% of r²SCAN+rVV10's value. RPBE, without dispersion, has the same sign as r²SCAN+rVV10.", "zero_point_term_to_add_eV": {"r²SCAN+rVV10": 0.03}}], "states": {"about": "All of these are r²SCAN+rVV10's, unless a key names another method. An atom's number is its place in the cell, and a bonded neighbour is any atom within about 1.3 times the sum of the covalent radii, which at a saddle can be a mere contact. Energies count from the surface before the step, with any arriving gas far away. A slab's gap and edges are those of the whole thin slab at its k-points, surface states and underside included, so they aren't the material's own. Those points omit Γ, so they can overstate even the slab's gap, and serve only to compare states. Where a molecule has no bound empty level, its LUMO is a state of its box. The dipole is the whole cell's, and is positive where its positive end is on top. Bader's charges are left out where their basins were doubtful, and on a slab with covalent bonds between like atoms, where their signs can mislead. Hirshfeld's are on another scale, and are usually several times smaller. ", "in_order": [{"state": "the surface before the step", "is": "a minimum", "lengths_Å": {"Si49–Si48": 2.41}, "bonded_neighbours_Å": {"Si48": "Si36 2.34, Si56 2.37, Si49 2.41, Si33 2.43", "Si49": "Cl73 2.04, Cl81 2.11, Si41 2.33, Si48 2.41"}, "hirshfeld_charges_e": {"Si48": -0.01, "Si49": 0.18}, "gap_eV": {"r²SCAN+rVV10": 1.62, "HSE06-D3(BJ)": 2.06}, "band_edges_from_the_vacuum_eV": {"r²SCAN+rVV10": {"highest_filled": -6.17, "lowest_empty": -4.55}, "HSE06-D3(BJ)": {"highest_filled": -6.46, "lowest_empty": -4.4}}, "dipole_e_Å": -0.62}, {"state": "the arriving gas", "is": "a molecule of Br₂", "lengths_Å": {"Br83–Br84": 2.29}, "bonded_neighbours_Å": {"Br83": "Br84 2.29", "Br84": "Br83 2.29"}, "hirshfeld_charges_e": {"Br83": 0.0, "Br84": 0.0}, "homo_lumo_gap_eV": {"r²SCAN+rVV10": 2.64, "HSE06-D3(BJ)": 3.7}}, {"state": "the adsorbed complex", "is": "a minimum off the path, the lowest that was found with the gas whole, which may lie at another site", "energy_eV": -0.26, "lengths_Å": {"Br83–Br84": 2.29, "Br84–Cl78": 3.42, "Br84–Cl75": 3.57}, "bonded_neighbours_Å": {"Cl75": "Si51 2.06", "Cl78": "Si54 2.07", "Br83": "Br84 2.29", "Br84": "Br83 2.29"}, "hirshfeld_charges_e": {"Cl75": -0.09, "Cl78": -0.09, "Br83": 0.0, "Br84": 0.0}, "gap_eV": {"r²SCAN+rVV10": 1.61, "HSE06-D3(BJ)": 2.06}, "dipole_e_Å": -0.66}, {"state": "the surface after the step", "is": "a minimum", "energy_eV": -1.65, "lengths_Å": {"Si49–Br83": 2.27, "Si48–Br84": 2.29, "Br83–Br84": 3.29, "Si49–Si48": 4.46}, "bonded_neighbours_Å": {"Si48": "Br84 2.29, Si33 2.33, Si56 2.33, Si36 2.37", "Si49": "Cl73 2.07, Cl81 2.08, Br83 2.27, Br84 2.84, Si41 2.50", "Br83": "Si49 2.27", "Br84": "Si48 2.29, Si49 2.84"}, "hirshfeld_charges_e": {"Si48": 0.06, "Si49": 0.21, "Br83": -0.11, "Br84": 0.02}, "gap_eV": {"r²SCAN+rVV10": 1.63, "HSE06-D3(BJ)": 2.08}, "band_edges_from_the_vacuum_eV": {"r²SCAN+rVV10": {"highest_filled": -6.35, "lowest_empty": -4.72}, "HSE06-D3(BJ)": {"highest_filled": -6.64, "lowest_empty": -4.55}}, "dipole_e_Å": -0.73, "other_bonds_since_the_reactants": "Si49–Br84 formed"}]}, "structures": {"about": "Positions in Å of the reacting groups and the atoms that hold them, with the vacuum along +z. The minima and saddles are r²SCAN+rVV10's. The slab is periodic in its plane, so two bonded atoms may be printed a cell apart.", "the surface before the step": "Si33 0.06 5.39 12.54; Si36 2.80 2.68 12.29; Si41 4.10 6.94 13.66; Si48 1.58 3.98 13.80; Si49 2.92 5.52 15.07; Si56 0.58 2.17 14.96; Cl73 1.39 6.09 16.29; Cl81 4.49 5.48 16.48", "the surface after the step": "Si33 -0.11 5.41 12.23; Si36 2.79 2.80 12.29; Si41 4.25 6.79 14.13; Si48 1.16 3.97 13.55; Si49 3.62 6.25 16.49; Si56 0.45 2.17 14.86; Cl73 3.18 8.26 16.75; Cl81 5.45 5.72 17.31; Br83 2.34 5.45 18.19; Br84 1.22 5.64 15.10"}, "notes_on_the_results": {"doubts": ["The layer is crowded, with a Cl of the reacting atom 2.93 Å from another atom's, and the energies include that strain or its relief."]}, "run_times": ["search for the lowest product with the learned potential PET-MAD and D3(BJ), 2 runs (82 to 84 atoms): 201 to 278 s each on 16 vCPUs (AMD EPYC).", "relaxations with the learned potential PET-MAD and D3(BJ) (82 atoms): 131 s on 8 vCPUs (AMD EPYC).", "search for the step's paths with the learned potential PET-MAD and D3(BJ), 2 runs (84 atoms): 1,587 to 3,762 s each on 16 vCPUs (AMD EPYC).", "starts for a second search with the learned potential PET-MAD and D3(BJ), 2 runs (84 atoms): 189 to 203 s each on 8 vCPUs (AMD EPYC, Intel Xeon).", "searches for saddles and their ends with a learned potential, and not DFT, 2 runs (84 atoms): 90 to 235 s each on one shared H100.", "single points on a second search's paths with the learned potential PET-MAD and D3(BJ), 2 runs (84 atoms): 58 to 151 s each on 4 vCPUs (AMD EPYC, Intel Xeon).", "single points of a molecule or a capped cluster in HSE06-D3(BJ), ωB97M-V, r²SCAN+rVV10, in a triple-zeta basis, in PySCF, 2 runs (2 to 20 atoms): 13 to 143 s each on 8 vCPUs (AMD EPYC, Intel Xeon).", "single points of a molecule or a capped cluster in HSE06-D3(BJ), ωB97M-V, r²SCAN+rVV10, in a triple-zeta basis, in PySCF, 5 runs (22 atoms): 255 to 349 s each on 16 vCPUs (AMD EPYC).", "search for open lines to the bond with the learned potential PET-MAD and D3(BJ) (84 atoms): 213 s on 16 vCPUs (Intel Xeon).", "search for an intact product with the learned potential PET-MAD and D3(BJ) (84 atoms): 460 s on 16 vCPUs (AMD EPYC)."]}